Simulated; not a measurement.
{"formula": "Rb2Pd3Se4", "space_group": "Fddd", "property": "infrared spectrum", "method": {"name": "r²SCAN+rVV10, from the harmonic vibrations at Γ and the Born charges, with the response to a field in r²SCAN", "program": "dft", "known_error": "In our tests of r²SCAN on 200 measured infrared and Raman lines of 41 crystals, half of the frequencies were within 1.6% and nine in ten within 7%, soft ones worst, but no intensity was compared with a measurement."}, "notes": ["By symmetry, the optical modes are 5Ag + 6B1g + 8B2g + 8B3g, seen in Raman spectra alone; 5B1u + 7B2u + 7B3u, seen in infrared spectra alone; and 5Au, seen in neither.", "Only a few kinds of bond are examined in naming a mode's motion, so it may also stretch others.", "The lines are at their harmonic, transverse frequencies. Stability away from Γ wasn't calculated. Intensities are areas, averaged over directions and for a mole of the formula as it's written. A relative one has the largest as 100, and is null where symmetry forbids the line. Brackets give the direction of the field that is absorbed. Only the main shares of the kinetic energy are given."], "caution": "Some of these results are doubtful; see the notes after them.", "values": {"infrared_active_lines": 19, "strongest_line_cm-1": 218, "its_intensity_km_per_mol": 67.8, "total_intensity_km_per_mol": 348, "highest_polar_longitudinal_frequency_cm-1": 253, "lines": [{"frequency_cm-1": 20, "symmetry": "B2g", "relative_intensity": null, "raman_active": true, "kinetic_energy": "Pd 44%, Se 42%"}, {"frequency_cm-1": 24, "symmetry": "B3g", "relative_intensity": null, "raman_active": true, "kinetic_energy": "Pd 43%, Se 40%, Rb 17%"}, {"frequency_cm-1": 38, "symmetry": "B1g", "relative_intensity": null, "raman_active": true, "kinetic_energy": "Pd 53%, Se 47%"}, {"frequency_cm-1": 59, "symmetry": "B3u (∥ a)", "relative_intensity": 0, "raman_active": false, "kinetic_energy": "Rb 99%"}, {"frequency_cm-1": 62, "symmetry": "B2g", "relative_intensity": null, "raman_active": true, "kinetic_energy": "Rb 97%"}, {"frequency_cm-1": 62, "symmetry": "B2u (∥ b)", "relative_intensity": 0, "raman_active": false, "kinetic_energy": "Rb 98%"}, {"frequency_cm-1": 64, "symmetry": "B3g", "relative_intensity": null, "raman_active": true, "kinetic_energy": "Rb 93%"}, {"frequency_cm-1": 65, "symmetry": "B1u (∥ c)", "relative_intensity": 70, "raman_active": false, "kinetic_energy": "Rb 77%"}, {"frequency_cm-1": 67, "symmetry": "B1g", "relative_intensity": null, "raman_active": true, "kinetic_energy": "Rb 98%"}, {"frequency_cm-1": 70, "symmetry": "B2u (∥ b)", "relative_intensity": 83, "raman_active": false, "kinetic_energy": "Rb 78%"}, {"frequency_cm-1": 74, "symmetry": "B3u (∥ a)", "relative_intensity": 93, "raman_active": false, "kinetic_energy": "Rb 78%"}, {"frequency_cm-1": 75, "symmetry": "B3g", "relative_intensity": null, "raman_active": true, "kinetic_energy": "Rb 87%"}, {"frequency_cm-1": 76, "symmetry": "B2g", "relative_intensity": null, "raman_active": true, "kinetic_energy": "Rb 87%"}, {"frequency_cm-1": 78, "symmetry": "Ag", "relative_intensity": null, "raman_active": true, "kinetic_energy": "Rb 92%"}, {"frequency_cm-1": 78, "symmetry": "Au", "relative_intensity": null, "raman_active": false, "kinetic_energy": "Rb 85%"}, {"frequency_cm-1": 79, "symmetry": "B3u (∥ a)", "relative_intensity": 0, "raman_active": false, "kinetic_energy": "Pd 100%"}, {"frequency_cm-1": 79, "symmetry": "B3g", "relative_intensity": null, "raman_active": true, "kinetic_energy": "Pd 99%"}, {"frequency_cm-1": 93, "symmetry": "B1g", "relative_intensity": null, "raman_active": true, "kinetic_energy": "Se 65%, Pd 33%"}, {"frequency_cm-1": 93, "symmetry": "Au", "relative_intensity": null, "raman_active": false, "kinetic_energy": "Se 57%, Pd 28%"}, {"frequency_cm-1": 94, "symmetry": "B1u (∥ c)", "relative_intensity": 1, "raman_active": false, "kinetic_energy": "Se 65%, Pd 33%"}, {"frequency_cm-1": 96, "symmetry": "Ag", "relative_intensity": null, "raman_active": true, "kinetic_energy": "Se 61%, Pd 32%"}, {"frequency_cm-1": 115, "symmetry": "B2u (∥ b)", "relative_intensity": 0, "raman_active": false, "kinetic_energy": "Pd 82%, Se 17%"}, {"frequency_cm-1": 115, "symmetry": "B2g", "relative_intensity": null, "raman_active": true, "kinetic_energy": "Pd 82%, Se 17%"}, {"frequency_cm-1": 115, "symmetry": "B3u (∥ a)", "relative_intensity": 0, "raman_active": false, "kinetic_energy": "Pd 82%, Se 17%"}, {"frequency_cm-1": 116, "symmetry": "B3g", "relative_intensity": null, "raman_active": true, "kinetic_energy": "Pd 82%, Se 18%"}, {"frequency_cm-1": 126, "symmetry": "B2u (∥ b)", "relative_intensity": 0, "raman_active": false, "kinetic_energy": "Se 73%, Pd 26%"}, {"frequency_cm-1": 129, "symmetry": "B2g", "relative_intensity": null, "raman_active": true, "kinetic_energy": "Se 73%, Pd 27%"}, {"frequency_cm-1": 146, "symmetry": "B3u (∥ a)", "relative_intensity": 0, "raman_active": false, "kinetic_energy": "Se 99%"}, {"frequency_cm-1": 147, "symmetry": "B3g", "relative_intensity": null, "raman_active": true, "kinetic_energy": "Se 99%"}, {"frequency_cm-1": 147, "symmetry": "B2u (∥ b)", "relative_intensity": 0, "raman_active": false, "kinetic_energy": "Se 98%"}, {"frequency_cm-1": 148, "symmetry": "B2g", "relative_intensity": null, "raman_active": true, "kinetic_energy": "Se 99%"}, {"frequency_cm-1": 169, "symmetry": "Au", "relative_intensity": null, "raman_active": false, "kinetic_energy": "Se 100%"}, {"frequency_cm-1": 170, "symmetry": "Ag", "relative_intensity": null, "raman_active": true, "kinetic_energy": "Se 99%"}, {"frequency_cm-1": 170, "symmetry": "B1u (∥ c)", "relative_intensity": 4, "raman_active": false, "kinetic_energy": "Se 99%"}, {"frequency_cm-1": 171, "symmetry": "B1g", "relative_intensity": null, "raman_active": true, "kinetic_energy": "Se 99%"}, {"frequency_cm-1": 181, "symmetry": "B3u (∥ a)", "relative_intensity": 3, "raman_active": false, "kinetic_energy": "Se 100%", "motion": "stretches Pd–Se"}, {"frequency_cm-1": 183, "symmetry": "B3g", "relative_intensity": null, "raman_active": true, "kinetic_energy": "Se 100%", "motion": "stretches Pd–Se"}, {"frequency_cm-1": 198, "symmetry": "B1u (∥ c)", "relative_intensity": 0, "raman_active": false, "kinetic_energy": "Pd 66%, Se 34%", "motion": "stretches Pd–Se"}, {"frequency_cm-1": 199, "symmetry": "B1g", "relative_intensity": null, "raman_active": true, "kinetic_energy": "Pd 66%, Se 34%", "motion": "stretches Pd–Se"}, {"frequency_cm-1": 199, "symmetry": "Au", "relative_intensity": null, "raman_active": false, "kinetic_energy": "Pd 64%, Se 36%", "motion": "stretches Pd–Se"}, {"frequency_cm-1": 200, "symmetry": "Ag", "relative_intensity": null, "raman_active": true, "kinetic_energy": "Pd 62%, Se 37%", "motion": "stretches Pd–Se"}, {"frequency_cm-1": 217, "symmetry": "Au", "relative_intensity": null, "raman_active": false, "kinetic_energy": "Se 97%", "motion": "stretches Pd–Se"}, {"frequency_cm-1": 218, "symmetry": "Ag", "relative_intensity": null, "raman_active": true, "kinetic_energy": "Se 97%", "motion": "stretches Pd–Se"}, {"frequency_cm-1": 218, "symmetry": "B1u (∥ c)", "relative_intensity": 100, "raman_active": false, "kinetic_energy": "Se 50%, Pd 50%", "motion": "stretches Pd–Se"}, {"frequency_cm-1": 225, "symmetry": "B1g", "relative_intensity": null, "raman_active": true, "kinetic_energy": "Se 53%, Pd 47%", "motion": "stretches Pd–Se"}, {"frequency_cm-1": 233, "symmetry": "B3u (∥ a)", "relative_intensity": 81, "raman_active": false, "kinetic_energy": "Pd 68%, Se 32%", "motion": "stretches Pd–Se"}, {"frequency_cm-1": 234, "symmetry": "B2u (∥ b)", "relative_intensity": 74, "raman_active": false, "kinetic_energy": "Pd 68%, Se 32%", "motion": "stretches Pd–Se"}, {"frequency_cm-1": 234, "symmetry": "B3g", "relative_intensity": null, "raman_active": true, "kinetic_energy": "Pd 67%, Se 33%", "motion": "stretches Pd–Se"}, {"frequency_cm-1": 235, "symmetry": "B2g", "relative_intensity": null, "raman_active": true, "kinetic_energy": "Pd 68%, Se 32%", "motion": "stretches Pd–Se"}, {"frequency_cm-1": 253, "symmetry": "B2u (∥ b)", "relative_intensity": 0, "raman_active": false, "kinetic_energy": "Pd 74%, Se 26%", "motion": "stretches Pd–Se"}, {"frequency_cm-1": 254, "symmetry": "B2g", "relative_intensity": null, "raman_active": true, "kinetic_energy": "Pd 73%, Se 27%", "motion": "stretches Pd–Se"}]}, "structure": {"origin_choice": 2, "cell": {"a": 6.36, "b": 11.051, "c": 26.861}, "sites": [["Rb", "16g", 0.125, 0.125, 0.5502], ["Pd", "8a", 0.125, 0.125, 0.125], ["Pd", "16g", 0.125, 0.125, 0.3746], ["Se", "32h", 0.1217, 0.2914, 0.0637]], "relaxed_in": "r²SCAN+rVV10", "starting_structure": "a calculated one from the Materials Project"}, "ground_state": {"method": "r²SCAN+rVV10", "program": "dft", "energy_above_hull_meV_per_atom": 0, "magnetic_order": "none"}, "notes_on_the_results": {"notes": ["The second strongest line, at 74 cm⁻¹, is 93% as strong as the strongest, so a small error could make them change places.", "The Born charges, as means over directions and each element's atoms, are 1.42 for Rb, 0.44 for Pd and −1.04 for Se. A line's dipole needn't follow from the mean Born charges, since their principal values run from −0.42 to 1.03 for Pd.", "The lowest vibration at Γ, at 20 cm⁻¹, is too near zero to tell whether the crystal would distort.", "The remaining notes are on the crystal's structure and ground state.", "At its size, the gap in r²SCAN+rVV10 is typically 20 to 40% too narrow, by our tests, and can be under half the real one."]}, "run_times": {"this_property": ["r²SCAN+rVV10 finite-difference Γ-point phonons with their ground state (18 atoms, 75 k-points): 8.2 min on 16 vCPUs (Intel Xeon).", "r²SCAN DFPT permittivity and Born charges with their ground state (18 atoms, 75 k-points, further k-points of its own for the field's response): 32 s on 16 vCPUs (AMD EPYC).", "Together these used 2.3 vCPU-hours."]}}